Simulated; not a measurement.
{"formula": "Zr3PtO", "space_group": "Cmcm", "property": "Bader charges", "method": {"name": "r²SCAN, with Bader's analysis of the density", "program": "our DFT code", "known_error": "In our tests on over 100 crystals, our DFT code's and VASP's mean charges of an element differed by 0.01 e in the median, and by about 0.3 e at most, in perchlorates, where our DFT code's match a calculation with all the electrons."}, "notes": ["Sites are numbered by element in the order of the structure's list, and are given only where an element's atoms differ by 0.05 e or more.", "A Bader charge is not an oxidation state: in a salt it's usually smaller, and in an alloy it also counts how the atoms share the space.", "Our own script averages the atoms' charges, and gives any maximum of the density on a bond between two like atoms of a non-metal or metalloid to those atoms.", "Electrons between the atoms, as in an electride, count as an atom's unless the density has a maximum there.", "The values leave out spin–orbit coupling."], "structure": {"cell": {"a": 3.406, "b": 11.17, "c": 8.968}, "sites": [["Zr", "4c", 0, 0.0556, 0.25], ["Zr", "8f", 0, 0.3686, 0.0522], ["Pt", "4c", 0, 0.7567, 0.25], ["O", "4a", 0, 0, 0]], "relaxed_in": "r²SCAN", "starting_structure": "a calculated one from the Open Quantum Materials Database"}, "values": {"mean_charges_e": {"Zr": 1.35, "Pt": -2.54, "O": -1.52}, "charges_of_unlike_sites_e": {"Zr1": 1.28, "Zr2": 1.39}, "mean_basin_volumes_Å3": {"Zr": 15.5, "Pt": 28.1, "O": 10.9}}, "ground_state": {"method": "r²SCAN", "program": "our DFT code", "energy_above_hull_meV_per_atom": 0, "magnetic_order": "none"}, "run_times": {"this_property": ["Our DFT code, r²SCAN single point with Bader charges (10 atoms, 576 k-points): 33 s on 4 vCPUs (AMD EPYC)."]}}